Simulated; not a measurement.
{"formula": "Gd2Ni2O5", "space_group": "P4/mmm", "property": "surface energy and band edges", "of": {"face": "(1 1 1)", "termination": "half a plane of Ni, with 0.5 O (out of 2 O) at 0.16 Å, half a plane of GdO at 0.70 Å, 1.5 O (out of 2 O) at 1.25 Å, half a plane of Ni at 1.41 Å and Gd at 1.98 Å beneath it as cut"}, "method": {"name": "r²SCAN+U (U = 2.4 eV on Ni) on a slab", "program": "dft"}, "notes": ["The cut isn't flat, but goes round some atoms.", "The cut breaks 24.5 Gd–O (2.44 to 2.77 Å) and 9.8 Ni–O (1.94 Å) bonds per nm², for the two new faces together.", "With a U, the d or f electrons at a face may have several states, and no other was sought.", "The remaining notes are on the crystal's structure and ground state.", "In our tests on oxides, the gap in r²SCAN with a U missed measured ones by 0.5 eV on average, and was about as often too wide as too narrow.", "r²SCAN+U can choose the wrong magnetic order, or give one to a crystal that really has none."], "caution": "Some of these results are doubtful; see the notes after them.", "values": {"surface_energy_J_per_m2": null, "ionisation_energy_eV": null, "electron_affinity_eV": null}, "structure": {"cell": {"a": 3.879, "c": 6.903}, "sites": [["Gd", "1a", 0, 0, 0], ["Gd", "1b", 0, 0, 0.5], ["Ni", "2h", 0.5, 0.5, 0.2757], ["O", "1c", 0.5, 0.5, 0], ["O", "4i", 0, 0.5, 0.2858]], "relaxed_in": "r²SCAN+U (U = 2.4 eV on Ni)", "starting_structure": "a calculated one from the Open Quantum Materials Database", "slab": {"atoms": 90, "thickness_A": 12.7, "surface_cell": {"a": 5.49, "b": 14.86, "gamma": 90.0}}}, "ground_state": {"method": "r²SCAN+U", "program": "dft", "energy_above_hull_meV_per_atom": 276, "magnetic_order": "antiferromagnetic"}, "notes_on_the_results": {"notes": ["More than 3.5 Å below the face, neighbouring atoms move 0.7 Å against each other as the slab relaxes, so it may no longer be a piece of this crystal. So its figures are unreliable, and none is given as a value.", "The slab is bare and stoichiometric. A learned potential (PET-OMat, with Tb for Gd) chose its cut and starting positions, from which r²SCAN+U relaxed it, with its middle held."], "on_the_method": {"known_error": "None applies, since it gives no value."}}, "run_times": {"this_property": ["The learned potential PET-OMat, first guess at the structure, which DFT may not use (18 atoms): 8 s on 4 vCPUs (AMD EPYC).", "The learned potential PET-OMat, screening and relaxations of candidate slabs, 5 runs: from 9 s (at most 96 atoms) to 5.4 min (at most 176 atoms, 5 faces) on 16 vCPUs, summing to 14 min.", "r²SCAN+U relaxation in a fixed cell (72 atoms, 6 k-points, spin-polarised, cell with vacuum, 7 steps): 4.0 min on 16 vCPUs (Intel Xeon 6975P-C).", "r²SCAN+U single point (72 atoms, 6 k-points, spin-polarised, cell with vacuum): 6 s on one H100 GPU.", "r²SCAN+U single point, 3 runs (18 atoms, spin-polarised): from 43 s (60 k-points) to 2.3 min (78 k-points) on 4 vCPUs (Intel Xeon), summing to 4.1 min.", "r²SCAN+U relaxation in a fixed cell, 3 runs (6 k-points, spin-polarised, cell with vacuum): from 3.9 min (108 atoms, 9 steps) to 12 min (108 atoms, 7 steps) on 16 vCPUs, summing to 23 min.", "r²SCAN+U single point, 2 runs (spin-polarised): 8 s (108 atoms, 6 k-points, cell with vacuum) and 14 s (18 atoms, 924 k-points) on one H100 GPU.", "r²SCAN+U single point, 3 runs (spin-polarised, cell with vacuum): from 1.9 min (90 atoms, 8 k-points) to 21 min (162 atoms, 9 k-points) on 16 vCPUs, summing to 26 min.", "r²SCAN+U single point (18 atoms, 117 k-points, spin-polarised): 3.8 min on 4 vCPUs (Intel Xeon Platinum 8488C).", "r²SCAN+U single point (162 atoms, 28 k-points, spin-polarised, cell with vacuum): 33 min on 32 vCPUs (AMD EPYC).", "r²SCAN+U single point with band energies (108 atoms, 6 k-points, bands at 14 k-points, spin-polarised, cell with vacuum): 6.6 min on 16 vCPUs (Intel Xeon).", "r²SCAN+U single point with band energies (18 atoms, 32 k-points, bands at 1 k-point, spin-polarised): 19 s on 4 vCPUs (AMD EPYC).", "HSE06 single point with band energies (18 atoms, 32 k-points, bands at 1 k-point, spin-polarised): 77 s on 16 vCPUs (Intel Xeon).", "Together these used 38 vCPU-hours and 28 s of an H100.", "These runs were for 4 cuts of its faces together."]}}